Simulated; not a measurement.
{"formula": "Sr6BiSb2P", "space_group": "P2_1/c", "property": "refractive index and optical absorption", "method": {"name": "r²SCAN+rVV10 by independent particles, moved to HSE06's gap, without excitons, local fields, phonons or spin–orbit coupling", "program": "dft", "known_error": "In our tests on 54 crystals with direct gaps over 1.2 eV, it missed the refractive index measured below the gap by 3% on average, while Abbe numbers were about a quarter too high, and absorption near the edge was often only half the measured."}, "notes": ["If p, d or f levels of Bi and Sb form a band edge, spin–orbit coupling mixes them, which can shrink the spread between polarisations.", "The onsets share the error of HSE06's gap. In our tests on 56 compounds of Tl, Pb or Bi, HSE06 without spin–orbit coupling missed the measured gap by 0.5 eV on average, and was usually too wide.", "The remaining notes are on the crystal's structure and ground state.", "Without spin–orbit coupling, the gap in r²SCAN+rVV10 of a compound of Pb, Bi or Po can be far wider than the real one, as it is in PbTe and Bi₂Te₃.", "With spin–orbit coupling a gap in r²SCAN+rVV10 is usually too narrow, so it needn't be nearer the real one than the gap without."], "caution": "Some of these results are doubtful; see the notes after them.", "values": {"refractive_index_at_long_wavelengths": 2.84, "electronic_permittivity": 8.05, "refractive_index_at_589_nm": 3.61, "refractive_index_at_589_nm_by_polarisation": {"at 8° from a": 3.43, "along b": 3.6, "nearly perpendicular to the ab plane": 3.79}, "birefringence_at_long_wavelengths": 0.072, "birefringence_at_589_nm": 0.363, "abbe_number": null, "onset_of_direct_absorption_at_1_per_μm_eV": 1.4, "onset_above_band_gap_eV": 0.2, "onset_of_direct_absorption_at_10_per_μm_eV": 1.91, "direct_absorption_at_589_nm_per_μm": 16, "efficiency_of_an_ideal_solar_cell_0.5_μm_thick_by_direct_absorption_percent": 27.5}, "structure": {"cell": {"a": 8.002, "b": 8.583, "c": 13.835, "beta": 124.78}, "sites": [["Sr", "4e", 0.1321, 0.178, 0.4358], ["Sr", "4e", 0.25, 0.7016, 0.4243], ["Sr", "4e", 0.4055, 0.0726, 0.2612], ["Bi", "2a", 0, 0, 0], ["Sb", "4e", 0.2207, 0.0779, 0.7463], ["P", "2d", 0.5, 0, 0.5]], "relaxed_in": "r²SCAN+rVV10", "starting_structure": "a calculated one from the Alexandria database"}, "ground_state": {"method": "r²SCAN+rVV10", "program": "dft", "energy_above_hull_meV_per_atom": 70, "magnetic_order": "none"}, "notes_on_the_results": {"notes": ["Every transition is moved up by 0.15 eV, which makes the least direct gap 1.20 eV, as in HSE06. That is also its band gap.", "The transition across r²SCAN+rVV10's least direct gap, at Γ, is allowed: its Kane energy 2|p|²/m is 1.08 eV, as a mean over polarisations. Another strong transition lies only 0.11 eV higher, and isn't counted.", "Some polarisation reaches 1 per μm at 1.26 eV, and at 1.58 eV all of them do, a spread of 0.32 eV. The first polarisation lies at 4° from c and the last at 61° from c, 57° apart.", "Up to 8 eV, the mean ε₂, smoothed by 0.1 eV, has a peak of 11 at 3.0 eV.", "Light of 589 nm lies above the direct gap, so the index there is the real part of a complex one, which we haven't tested and which can change fast with the wavelength. The mean index doesn't rise from 656 nm to 486, where it is 3.71 and 3.41, so it has no Abbe number.", "Sunlight (AM1.5G) offers 40.1 mA/cm² above the band gap of 1.20 eV, of which a film 500 nm thick on a mirror, with no reflection at its front, absorbs 33.3. With only the radiative loss of a perfect absorber with that gap, a film's efficiency would be 27.5%.", "Spin–orbit coupling, which is left out, narrows the least direct gap by 0.18 eV, and may move the onsets by as much."]}, "run_times": {"this_property": ["HSE06 single point with band energies (20 atoms, 18 k-points, bands at 8 k-points): 25 s on 32 vCPUs (AMD EPYC).", "r²SCAN+rVV10 single point with independent-particle optics (20 atoms, 24 k-points, 12-point k-mesh for the optics, 300 bands, k·p interpolation between the k-points): 57 s on 16 vCPUs (AMD EPYC).", "r²SCAN+rVV10 single point with independent-particle optics (20 atoms, 24 k-points, 1 k-point for the optics, 95 empty bands): 42 s on 16 vCPUs (AMD EPYC).", "Together these used 40 vCPU-minutes."]}}